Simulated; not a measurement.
{"formula": "K4P2O7", "space_group": "P6_3/mmc", "property": "relaxed structure and formation energy", "method": {"name": "r²SCAN", "program": "dft", "known_error": "On oxides and halides in our tests, it missed measured formation enthalpies by 0.07 eV per atom and volumes by 1% on average. Its competing phases and elements may have used any of our builds. Put on one zero, their energies agreed within 0.13 meV per atom in nine of ten, but about one magnetic run in fifty ended in another state."}, "notes": ["The hull is built from a list of measured and predicted phases of these elements, in the same method. Most of those were relaxed by a learned potential and then loosely by DFT, which in a few left the potential's cell as it was.", "A label such as K1 counts that element's sites, in the structure's order.", "The formation energy is relative to bcc K, black P (measured enthalpies usually start from red P or else from white P, which lies higher) and O₂ molecules.", "A real form can lie above another if it is made at high pressure or temperature. DFT can also misrank two forms, as r²SCAN puts rutile above anatase, and hcp Co above bcc.", "The gap in r²SCAN is typically 20 to 30% too narrow, by our tests."], "caution": "Some of these results are doubtful; see the notes after them.", "structure": {"cell": {"a": 5.917, "c": 14.883}, "sites": [["K", "2a", 0, 0, 0], ["K", "2b", 0, 0, 0.25], ["K", "4f", "1/3", "2/3", 0.5794], ["P", "4f", "1/3", "2/3", 0.1421], ["O", "2c", "1/3", "2/3", 0.25], ["O", "12k", 0.1909, 0.3818, 0.1136]], "relaxed_in": "r²SCAN", "before_relaxation": {"source": "a calculated one from the Materials Project", "space_group": "P6_3/mmc", "cell": {"a": 5.904, "c": 14.86}, "sites": [["K", "2a", 0, 0, 0], ["K", "2b", 0, 0, 0.25], ["K", "4f", "1/3", "2/3", 0.5797], ["P", "4f", "1/3", "2/3", 0.1423], ["O", "2c", "1/3", "2/3", 0.25], ["O", "12k", 0.1908, 0.3816, 0.1139]]}}, "values": {"formation_energy_eV_per_atom": -2.425, "energy_above_hull_meV_per_atom": 23, "cohesive_energy_eV_per_atom": 4.74, "band_gap_eV": 4.42, "gap_is_direct": true, "least_direct_gap_eV": 4.42, "density_g_per_cm3": 2.43, "volume_Å3_per_atom": 17.35, "magnetic_order": "none", "dimensions_of_bonding": 3, "is_polar": false, "nearest_neighbours_Å": {"P–O": 1.52, "K–O": 2.59}, "neighbours": {"K1": "6 O at 2.59 Å [KO₆ octahedron, angles 82 to 98°]", "K2": "9 O (6 at 2.82 and 3 at 3.42 Å)", "K3": "9 O (6 at 3.01 and 3 at 3.22 Å) and 1 P at 3.30 Å [3 more P at 3.54 Å]", "P": "4 O (3 at 1.52 and 1 at 1.61 Å) and 1 K at 3.30 Å", "O1": "2 P at 1.61 Å (180° apart) and 3 K at 3.42 Å", "O2": "1 P at 1.52 Å and 5 K at 2.59 to 3.22 Å"}, "shortest_distances_of_other_pairs_Å": {"K–K": 3.61}, "lowest_mixture_of_other_formulas": [{"formula": "K5P3O10", "space_group": "C2/c", "share_of_atoms": 0.692, "formation_energy_eV_per_atom": -2.455, "structure_is_by_analogy": true}, {"formula": "K3PO4", "space_group": "Pnma", "share_of_atoms": 0.308, "formation_energy_eV_per_atom": -2.393, "structure_is_from": "the Materials Project"}], "energy_above_that_mixture_meV_per_atom": 11}, "measured": ["Measured at 870 K: a = 6.012 Å and c = 14.621 Å (Powder Diffraction, 2013; COD 3000012). That crystal was hot, and may have another form when cold. The relaxed one has no thermal expansion. The relaxed volume is 1.4% smaller. In the measured cell, the relaxed fractional coordinates put every atom within 0.18 Å of its measured place. One P atom's 4 nearest O in the measured crystal lie at a mean of 1.49 Å, and in the relaxed one the same atoms lie at a mean of 1.54 Å. Either the calculation or the measurement may be at fault, since published coordinates are often much less sure than the cell.", "Measured on K4P2O7 (phase not stated): density 2.33 g/cm³.", "Measured on K4P2O7 (phase not stated): formation enthalpy -3202 kJ/mol."], "notes_on_the_results": {"notes": ["A learned potential took the relaxation's first steps, and DFT finished it. Its relaxation looked for no distortion of lower symmetry, except any that an order of spins or orbitals brings. A separate calculation of its harmonic phonons, in the same method, gave an imaginary mode. That may mean that the crystal would distort at 0 K. These values are for the structure as given.", "Through its 4 O, P shares a corner with 1 P (P–O–P 180°). That count leaves out K.", "The crystal lies 23 meV per atom above another structure of this formula, one built by analogy with a form of K₃LiP₂O₇, in space group C2. That structure has a formation energy of −2.448 eV per atom and 16.8 Å³ per atom, and is listed with 26 atoms in its primitive cell. On its own mesh of k-points, that structure's gap is 4.8 eV in r²SCAN.", "The relaxed crystal is itself among the listed phases, one from the Materials Project, and the Materials Project or the COD lists a sample in its space group.", "No moments survive from a start with parallel spins.", "The band gap is direct, at Γ."]}, "run_times": {"relaxation_and_ground_state": ["The learned potential PET-MAD, first guess at the structure, which DFT may not use (26 atoms): 10 s on 4 vCPUs (AMD EPYC).", "r²SCAN single point, 2 runs (26 atoms): 21 s (32 k-points, spin-polarised) and 21 s (147 k-points) on 4 vCPUs (AMD EPYC).", "r²SCAN relaxation (26 atoms, 32 k-points, 5 steps): 7 s on 16 vCPUs (AMD EPYC).", "r²SCAN single point with band energies (26 atoms, 32 k-points, bands at 40 k-points): 13 s on 16 vCPUs (AMD EPYC).", "r²SCAN single point with band energies (26 atoms, 32 k-points, bands at 3 k-points): 16 s on 4 vCPUs (AMD EPYC).", "Together these used 9.9 vCPU-minutes."]}}